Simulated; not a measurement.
{"conductor": "Ru (hcp)", "grain_boundary": "asymmetric 64° boundary (8 -9 1 12)/(3 2 -5 -18)", "guest": "O", "series": ["One O atom in each repeat of the asymmetric 64° boundary (8 -9 1 12)/(3 2 -5 -18) of Ru (hcp)"], "method_of_the_energies": "Plane-wave PAW DFT in our DFT code, at 0 K, without vibrations or spin–orbit coupling. The periodic cell has 288 atoms, and two boundaries about 16 Å apart, which an inversion makes alike. r²SCAN relaxed its atoms (to 0.015 eV/Å, on a coarser mesh, and without the program's test for saddles) and its third vector. The energies are single points on a mesh of 16 k-points in the whole zone, in a single layer along the normal, with a Gaussian smearing of 0.15 eV extrapolated to none, and with the search for lower electronic states on. Those in PBEsol and RPBE are on r²SCAN's structures, scaled evenly to each method's own bulk volume. The plane waves fade out smoothly around 540 eV in r²SCAN, 510 eV in PBEsol and 510 eV in RPBE. The segregation energy is the cost of moving the guest to the boundary from the perfect crystal, so a negative one favours the boundary. In the perfect crystal the guest has the lowest of 3 forms that r²SCAN relaxed, in holes that a learned potential proposed or in an atom's place. That cell is fixed, and has 144 sites and 66 k-points. Any of the host's atoms that are gained or lost count at the bulk's energy. The clean boundary has the same cutoffs and k-points.", "method_of_the_resistance": "Landauer transmission at zero bias between two semi-infinite perfect crystals, from plane-wave PAW DFT in our DFT code, in r²SCAN, PBEsol and LAK (the meta-GGA of Lebeda, Aschebrock and Kümmel), all on one structure. The junction's potential comes from a slab of 420 atoms, with about 15 Å or more of each crystal, k-points that span 38 Å or more, a Gaussian smearing of 0.1 eV and no search for lower electronic states. Each crystal's potential comes from a bulk run of its own. The plane waves fade out smoothly around 540 eV in r²SCAN, 510 eV in PBEsol and 570 eV in LAK. The conductance per area, G, is averaged over the electrons' energies at 300 K, with the atoms at rest, and is summed over 42 inequivalent k-points in r²SCAN, on a fixed mesh of 10×8. With G₁ and G₂ the perfect crystals' ballistic conductances, the specific resistance is 1/G − (1/G₁ + 1/G₂)/2, a formula that takes the arriving electrons' directions to be randomised. 1 fΩ m² is 10⁻¹⁵ Ω m². The junction is one boundary of the periodic cell, cut midway to the next on each side, and not relaxed again. The program's second, refined self-consistent run was left out.", "structure_found_by": "The clean boundary is the lowest that r²SCAN relaxed after a search on learned potentials. The learned potential PET-MAD relaxed one O atom in each of 186 of the boundary's holes, which gave 159 unlike sites that lie within 4 Å of its plane and beside a disturbed atom. This series takes that potential's three lowest, and others spread evenly over its ranks. This one was number 47 from the lowest, and r²SCAN relaxed it, with no annealing. The guests repeat with the cell.", "tests": "For three lone O and C atoms at such boundaries in Ru and Cu, finer meshes at the boundary changed the segregation energy by at most 0.025 eV (2.5%). A finer sum over k-points, with 15 Å of each crystal in place of 11, changed the added resistance by at most 3% of itself. Thicker grains weren't tested with a guest. Without one, grains about 1.7 times as thick changed the resistance by 7% in MoSi2, by 4% in Cu and by under 2% in seven other conductors. On 15 ordered grain boundaries in 11 conductors, 25 Å of each crystal in the slab changed the resistance by at most 0.5%. As a second code, SIESTA with TBtrans repeated 21 of our smaller general boundaries and faults in PBEsol, on the same structures and by the same formula. Of those, 9 had guests, and all were drawn at random. Our DFT code's whole resistance differed from SIESTA's by a median 0.9%, and by at most 19%.", "lab_check": "We found no usable measurement of what a known amount of an impurity adds to a boundary's resistance. On elemental metals' clean boundaries this method missed its lab check, as in earlier studies, since real polycrystals resisted up to several times as much. These energies haven't been compared with measurements.", "geometry": {"chosen": "At random, from the boundaries with unlike planes on the two sides that fit a small periodic cell, are turned by over 15° and lie over 10° from a symmetric one. It stands for a general boundary, but isn't a draw from a real film's.", "lower grain": {"plane": "(8 -9 1 12)", "along_x": "[-2 -5 7 -3]"}, "upper grain": {"plane": "(3 2 -5 -18)", "along_x": "[-5 -2 7 -3]"}, "disorientation_deg": 64, "that_smallest_equivalent_rotation's_axis_from_the_boundary's_normal_deg": 71, "largest_strain_of_either_grain_in_the_plane_percent": 0.09, "r²SCAN_lattice_constants_A": [2.704, 2.704, 4.262]}, "guests_per_nm2": 0.8, "segregation_energy_eV": {"r²SCAN": -1.57, "PBEsol": -1.66, "RPBE": -1.44}, "resistance": {"r²SCAN": {"specific_resistance_fOhm_m2": 0.715, "conductance_per_fOhm_m2": 0.7727, "perfect_crystal's_ballistic_conductance_per_fOhm_m2": {"lower grain": 1.69, "upper grain": 1.76}, "percent_of_channels_reflected": {"lower grain": 54.3, "upper grain": 56.2}, "percent_that_must_reflect_for_want_of_a_channel_at_the_same_wavevector_of_this_cell": {"lower grain": 2.0, "upper grain": 6.0}, "change_in_the_resistance_on_every_other_k_point_percent": 0.2}, "PBEsol": {"specific_resistance_fOhm_m2": 0.714, "conductance_per_fOhm_m2": 0.7711, "perfect_crystal's_ballistic_conductance_per_fOhm_m2": {"lower grain": 1.68, "upper grain": 1.75}, "percent_of_channels_reflected": {"lower grain": 54.2, "upper grain": 56.0}, "percent_that_must_reflect_for_want_of_a_channel_at_the_same_wavevector_of_this_cell": {"lower grain": 2.0, "upper grain": 6.0}, "change_in_the_resistance_on_every_other_k_point_percent": 0.3}, "LAK": {"specific_resistance_fOhm_m2": 0.723, "conductance_per_fOhm_m2": 0.7693, "perfect_crystal's_ballistic_conductance_per_fOhm_m2": {"lower grain": 1.7, "upper grain": 1.77}, "percent_of_channels_reflected": {"lower grain": 54.7, "upper grain": 56.5}, "percent_that_must_reflect_for_want_of_a_channel_at_the_same_wavevector_of_this_cell": {"lower grain": 2.0, "upper grain": 6.0}, "change_in_the_resistance_on_every_other_k_point_percent": 0.0}}, "its_range_across_methods_as_percent_of_their_mean": 1.1, "resistivity_that_one_such_boundary_across_a_line_every_10_nm_would_add_uOhm_cm": {"r²SCAN": 7.15, "PBEsol": 7.14, "LAK": 7.23}, "the_clean_boundary": {"r²SCAN_energy_J_m2": 2.11, "specific_resistance_fOhm_m2": {"r²SCAN": 0.692, "PBEsol": 0.692, "LAK": 0.699}}, "added_resistance": {"fOhm_m2": {"r²SCAN": 0.023, "PBEsol": 0.023, "LAK": 0.024}, "as_percent_of_the_clean": {"r²SCAN": 3.3, "PBEsol": 3.3, "LAK": 3.4}, "agreement": "Every method has the resistance rise.", "fOhm_m2_on_every_other_k_point": {"r²SCAN": 0.023, "PBEsol": 0.023, "LAK": 0.024}}, "the_boundary": {"about": "In r²SCAN, against the perfect crystal with as many atoms. An atom is disturbed if its dozen or so nearest neighbours lie, as a root mean square, over 0.26 Å from their places on either side. Those counts, the distances and the holes are of the host's atoms alone. A guest's neighbours reach to 1.25 times its shortest bond to another element, allowing for the atoms' sizes.", "guests": [{"height_over_the_boundary's_plane_A": -0.3, "neighbours_A": [["Ru", 1.97], ["Ru", 1.98], ["Ru", 2.03], ["Ru", 2.04], ["Ru", 2.34]], "Voronoi_volume_A3": 10.2, "Bader_charge_e": -0.99}], "the_guest_in_the_bulk": {"sort": "an added atom", "neighbours_A": [["Ru", 1.88], ["Ru", 1.91], ["Ru", 1.91], ["Ru", 1.91]], "Voronoi_volume_A3": 9.9, "Bader_charge_e": -0.98}, "farthest_that_a_host_atom_moved_A": 0.39, "with_the_guests": {"repeat's_area_A2": 124.5, "excess_volume_A3_per_A2": 0.33, "disturbed_atoms_per_nm2": 32.9, "thickness_of_their_layer_A": 5.4, "change_in_pairs_within_3.24_A_per_nm2": {"Ru–Ru": -17.7}, "shortest_distances_A": {"Ru–Ru": {"here": 2.3, "in_the_bulk": 2.64}}, "roomiest_hole's_distance_to_its_atoms_A": {"here": 2.24, "in_the_bulk": 1.89}}, "clean": {"repeat's_area_A2": 124.5, "excess_volume_A3_per_A2": 0.28, "disturbed_atoms_per_nm2": 32.9, "thickness_of_their_layer_A": 5.3, "change_in_pairs_within_3.24_A_per_nm2": {"Ru–Ru": -15.3}, "shortest_distances_A": {"Ru–Ru": {"here": 2.32, "in_the_bulk": 2.64}}, "roomiest_hole's_distance_to_its_atoms_A": {"here": 2.22, "in_the_bulk": 1.89}}}, "structure": {"repeat_in_the_plane_A": [[10.6408, 0.0, 0.0], [1.3638, 11.6981, 0.0]], "lower_crystal": {"fills_the_heights_below_A": 0.0, "vectors_A": [[-10.6408, 0.0, 0.0], [-1.3638, -11.6981, 0.0], [2.4041, -1.2175, 0.2169]], "atoms_A": [["Ru", 1.792, 7.584, -2.567], ["Ru", 1.282, 7.027, -0.036]]}, "atoms_between_A": [["Ru", 10.721, 4.667, 0.036], ["Ru", 3.678, 5.816, 0.178], ["Ru", 2.487, 3.446, 0.223], ["Ru", 6.098, 4.584, 0.387], ["Ru", 4.892, 2.228, 0.468], ["Ru", 8.49, 3.372, 0.626], ["Ru", 7.286, 1.012, 0.701], ["Ru", 10.877, 2.147, 0.821], ["Ru", 11.048, 11.5, 0.892], ["Ru", 2.672, 0.931, 1.051], ["Ru", 2.849, 10.285, 1.14], ["Ru", 6.422, 11.42, 1.27], ["Ru", 5.229, 9.058, 1.34], ["Ru", 8.835, 10.202, 1.483], ["Ru", 7.619, 7.859, 1.584], ["Ru", 11.241, 9.015, 1.69], ["Ru", 10.037, 6.642, 1.774], ["Ru", 3.015, 7.763, 1.891], ["Ru", 1.803, 5.425, 1.988], ["Ru", 4.221, 4.192, 2.117], ["Ru", 5.398, 6.55, 2.154], ["Ru", 7.788, 5.337, 2.338], ["Ru", 6.606, 2.965, 2.441], ["Ru", 10.212, 4.109, 2.559], ["Ru", 9.025, 1.751, 2.659], ["Ru", 1.969, 2.909, 2.732], ["Ru", 0.768, 0.533, 2.813], ["Ru", 4.433, 1.66, 3.042], ["Ru", 4.569, 11.02, 3.115], ["Ru", 6.779, 0.472, 3.315], ["Ru", 6.95, 9.81, 3.316], ["Ru", 10.547, 10.891, 3.447], ["Ru", 9.343, 8.585, 3.506], ["Ru", 1.138, 7.408, 3.636], ["Ru", 2.325, 9.728, 3.771], ["Ru", 4.7, 8.518, 3.875], ["Ru", 3.498, 6.198, 3.992], ["Ru", 7.131, 7.245, 4.128], ["Ru", 5.947, 4.911, 4.183], ["Ru", 9.495, 6.136, 4.262], ["Ru", 8.32, 3.74, 4.341], ["Ru", 3.642, 3.728, 4.515], ["Ru", 1.338, 4.862, 4.534], ["Ru", 10.74, 2.527, 4.559], ["Ru", 2.496, 1.209, 4.64], ["Ru", 6.139, 2.41, 5.042], ["Ru", 8.53, 1.083, 5.149], ["Ru", 4.861, 0.134, 5.248], ["Ru", 8.659, 10.497, 5.322], ["Ru", 0.234, -0.004, 5.323], ["Ru", 11.032, 9.4, 5.585], ["Ru", 6.382, 9.211, 5.713], ["Ru", 4.023, 10.398, 5.771], ["Ru", 2.919, 8.077, 5.835], ["Ru", 5.235, 6.873, 5.85], ["Ru", 11.286, 6.948, 6.024], ["Ru", 8.935, 7.963, 6.066], ["Ru", 10.012, 4.618, 6.163], ["Ru", 7.378, 5.313, 6.352], ["O", 0.671, 2.0, 6.45], ["Ru", 3.897, 2.626, 6.521], ["Ru", 3.088, 5.429, 6.588], ["Ru", 8.353, 2.86, 6.795], ["Ru", 2.165, 0.784, 7.092], ["Ru", 6.754, 0.546, 7.162], ["Ru", 1.519, 3.519, 7.38], ["Ru", 1.862, 10.349, 7.543], ["Ru", 7.007, 7.588, 7.596], ["Ru", 6.083, 3.141, 7.67], ["Ru", 6.435, 10.299, 7.884], ["Ru", 10.289, 1.274, 7.983], ["Ru", 4.482, 8.281, 8.027], ["Ru", 0.824, 5.835, 8.066], ["Ru", 10.666, 8.518, 8.129], ["Ru", 5.401, 5.675, 8.14], ["Ru", 4.451, 1.031, 8.352], ["Ru", 10.07, 10.995, 8.528], ["Ru", 9.759, 3.927, 8.589], ["Ru", 9.032, 6.461, 8.774], ["Ru", 3.671, 3.723, 8.776], ["Ru", 4.062, 10.731, 8.886], ["Ru", 7.956, 1.928, 9.126], ["Ru", 3.082, 6.284, 9.152], ["Ru", 8.355, 9.059, 9.247], ["Ru", 1.969, 1.715, 9.455], ["Ru", 7.319, 4.513, 9.492], ["Ru", 2.341, 8.786, 9.574], ["Ru", 7.679, 11.625, 9.711], ["Ru", 1.341, 4.197, 9.917], ["Ru", 1.608, 11.386, 9.968], ["Ru", 6.583, 7.063, 10.013], ["Ru", 5.574, 2.517, 10.193], ["Ru", 11.212, 6.883, 10.283], ["Ru", 5.918, 9.621, 10.362], ["Ru", 10.216, 2.231, 10.471], ["Ru", 10.56, 9.418, 10.618], ["Ru", 4.887, 5.098, 10.627], ["Ru", 3.859, 0.509, 10.809], ["Ru", 9.508, 4.881, 10.913], ["Ru", 4.222, 7.683, 11.005], ["Ru", 8.509, 0.264, 11.077], ["Ru", 8.831, 7.43, 11.281], ["Ru", 3.202, 3.092, 11.291], ["Ru", 3.519, 10.23, 11.431], ["Ru", 7.799, 2.88, 11.541], ["Ru", 2.485, 5.693, 11.684], ["Ru", 8.139, 9.995, 11.726], ["Ru", 1.457, 1.095, 11.921], ["Ru", 7.122, 5.438, 11.977], ["Ru", 1.793, 8.27, 12.099], ["Ru", 6.095, 0.878, 12.177], ["Ru", 0.756, 3.687, 12.372], ["Ru", 6.417, 8.033, 12.409], ["Ru", 11.751, 10.826, 12.527], ["Ru", 5.409, 3.465, 12.634], ["Ru", 10.711, 6.277, 12.772], ["Ru", 5.74, 10.592, 12.813], ["Ru", 9.687, 1.701, 12.979], ["Ru", 4.71, 6.053, 13.073], ["Ru", 10.031, 8.846, 13.178], ["Ru", 3.695, 1.467, 13.295], ["Ru", 9.007, 4.286, 13.431], ["Ru", 4.027, 8.611, 13.49], ["Ru", 9.339, 11.415, 13.612], ["Ru", 2.998, 4.062, 13.719], ["Ru", 8.316, 6.868, 13.852], ["Ru", 3.333, 11.184, 13.916], ["Ru", 7.292, 2.295, 14.074], ["Ru", 2.308, 6.642, 14.141], ["Ru", 7.628, 9.44, 14.276], ["Ru", 1.286, 2.066, 14.366], ["Ru", 6.595, 4.887, 14.501], ["Ru", 1.613, 9.211, 14.563], ["Ru", 5.574, 0.309, 14.703], ["Ru", 0.595, 4.656, 14.802], ["Ru", 5.908, 7.459, 14.937], ["Ru", 10.205, 0.076, 14.999], ["Ru", 4.885, 2.894, 15.158], ["Ru", 10.542, 7.233, 15.223], ["Ru", 5.225, 10.03, 15.367], ["Ru", 9.519, 2.663, 15.436], ["Ru", 4.192, 5.476, 15.597], ["Ru", 9.855, 9.795, 15.651], ["Ru", 3.162, 0.902, 15.794]], "upper_crystal": {"fills_the_heights_above_A": 15.836, "vectors_A": [[-10.6408, 0.0, 0.0], [-1.3638, -11.6981, 0.0], [-1.0267, -4.5604, 0.2167]], "atoms_A": [["Ru", 3.167, 0.912, 15.8], ["Ru", 1.971, -0.509, 13.922]]}}, "run_times": ["relaxations of the guest in the boundary's holes, on the learned potential PET-MAD (288 atoms): 1,490 s on 32 vCPUs (AMD EPYC).", "r²SCAN relaxation of the boundary with its guest, in our DFT code (288 atoms): 31 s on one H200.", "r²SCAN single points of the grains' perfect crystals, in our DFT code, 2 runs (2 atoms): 10 to 17 s each on one H200.", "r²SCAN relaxation of the clean boundary, in our DFT code (286 atoms): 11 s on one H200.", "relaxations of the guest in the perfect crystal's holes, on the learned potential PET-MAD (145 atoms): 95 s on 16 vCPUs (Intel Xeon).", "r²SCAN relaxation of the guest in the perfect crystal, in our DFT code, 3 runs (144 to 145 atoms): 184 to 344 s each on 16 vCPUs (AMD EPYC).", "r²SCAN single point of the perfect supercell, in our DFT code (144 atoms): 56 s on 16 vCPUs (AMD EPYC).", "r²SCAN single point of the guest in the perfect crystal, in our DFT code (145 atoms): 90 s on one H200.", "r²SCAN single point of the perfect supercell, in our DFT code (144 atoms): 72 s on one H200.", "PBEsol relaxation of the bulk, in our DFT code (2 atoms): 8 s on 16 vCPUs (AMD EPYC).", "PBEsol single point of the guest in the perfect crystal, in our DFT code (145 atoms): 56 s on one H200.", "PBEsol single point of the perfect supercell, in our DFT code (144 atoms): 40 s on one H200.", "RPBE relaxation of the bulk, in our DFT code (2 atoms): 9 s on 16 vCPUs (AMD EPYC).", "RPBE single point of the guest in the perfect crystal, in our DFT code (145 atoms): 57 s on one H200.", "RPBE single point of the perfect supercell, in our DFT code (144 atoms): 44 s on one H200.", "r²SCAN single point of the bicrystal with its guests, in our DFT code (288 atoms): 129 s on one H200.", "PBEsol single point of the bicrystal with its guests, in our DFT code (288 atoms): 59 s on one H200.", "PBEsol single points of the grains' perfect crystals, in our DFT code (2 atoms): 16 s on one H200.", "RPBE single point of the bicrystal with its guests, in our DFT code (288 atoms): 66 s on one H200.", "RPBE single points of the grains' perfect crystals, in our DFT code (2 atoms): 11 s on one H200.", "r²SCAN single point of the bicrystal, in our DFT code (286 atoms): 116 s on one H200.", "PBEsol single point of the bicrystal, in our DFT code (286 atoms): 81 s on one H200.", "RPBE single point of the bicrystal, in our DFT code (286 atoms): 64 s on one H200.", "r²SCAN transmission in our DFT code, 2 runs (419 to 420 atoms): 437 to 451 s each on one H200.", "PBEsol transmission in our DFT code, 2 runs (419 to 420 atoms): 383 to 388 s each on one H200.", "LAK transmission in our DFT code, 2 runs (419 to 420 atoms): 479 to 487 s each on one H200.", "r²SCAN relaxation of the boundary with its guests taken out again, in our DFT code (286 atoms): 20 s on one H200."]}